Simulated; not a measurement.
{"series": "N on the O site of amorphous SiO₂ in a stack of SiO₂ on the polar faces of GaN, by its depth at interface 2, the N face, (000-1), of GaN under SiO₂", "what_changes": "its depth, and with it the local bonds and strain, and the potential of any built-in field, which in a glass is an accident of this small cell", "about": "These values are gathered from the members' own records, and the series may have further members that aren't given here. A pair of members is compared in the methods that have both. The methods disagree on it if two put it in opposite orders, each by more than any stated margin, and it's otherwise too close to tell if one is within that margin. Signs are counted likewise. A percentage is null where the mean size is within the margin. Agreement between methods doesn't show that they're right.", "quantities": [{"quantity": "the level +3/+2, in eV over the valence edge of GaN", "methods_and_checks": ["Plane-wave PAW DFT, with waves that fade out about a cutoff of 510 eV and end at 561, the one k-point (¼, ¼, ¼) and 0.01 eV of Gaussian smearing. The meta-GGA r²SCAN and the screened hybrid HSE06 each relaxed all the atoms, at a fixed lattice. Each cell is a periodic stack of 200 to 350 atoms or so, and a charge's images are corrected for in a model of layered dielectrics. Each charge has the lowest form that a search found near that site with the charge kept at the defect. Where a level lies outside the stack's gap, one of its charges is only metastable, and may lie several eV over a form that gives its carrier to the bands. A layer's band edges are calculated apart, in the same functional on a k-mesh, and lined up by the potential at its inner atoms. They are the bulk material's, and lack a thin layer's confinement, though a monolayer's are those of the lone sheet. A crystal's have r²SCAN's shift from spin–orbit coupling, which nothing else has, and a glass's lie in the tails of its bands. Against 10 measured levels of dangling bonds at Si and SiC under SiO₂, HSE06 was 0.58 eV off on average (28% of the gap). That failed our check, as it did no better between like cases than predicting no change. On Si its +1/0 levels were on average 0.31 eV too low (28%), and its 0/−1 levels 0.13 eV too high (12%). On SiC those of a C adatom over a second-layer C, which may not be the measured centre, were 2.01 eV too high (62%). On the hollow site, which was tried afterwards, its +1/0 level was 0.43 eV too low (13%), and its 0/−1 level 0.92 eV too high (28%). Against 46 measured levels of main-group defects in bulk crystals, placed in the middle of such stacks' channels, HSE06 gave a value for 43, and was 0.13 eV off on average (7% of the gap). That missed our marks, but beat predicting no change between like cases. Against 24 measured levels of transition metals placed likewise, HSE06 was 0.18 eV off on average (13% of the gap). That passed our check. Against 9 measured levels in insulators, which are less surely assigned, HSE06 gave a value for 7, and was 0.54 eV off on average (8% of the insulator's calculated gap), mostly too low. That missed our marks, but beat predicting no change between like cases. Against 36 measured valence offsets at insulators, HSE06 was 0.73 eV off on average (36% of their size), mostly too low. That missed our marks, but beat predicting no change between like cases. HSE06's isotropic hyperfine couplings were a median of 22% from 9 measured ones. That missed our marks, but beat predicting no change between like cases."], "members": [{"member": "6.0 Å into the amorphous SiO₂ from interface 2, the N face, (000-1), of GaN under SiO₂ (at O234, which was bonded to two Si)", "note": "In HSE06 the search found a lower electronic state for charge +3, whose energy is given without a relaxation of its own. In r²SCAN the search found a lower electronic state for charge +3, whose energy is given without a relaxation of its own. In HSE06 these atoms have left their sites in the clean stack, by up to 2.3 Å: in charge +3 and +2, O264. The energies and levels of such a charge include that rearrangement. ", "HSE06": 0.31, "HISS": 0.62, "TASK": -0.15, "r²SCAN": -0.29}, {"member": "2.6 Å into the amorphous SiO₂ from interface 2, the N face, (000-1), of GaN under SiO₂ (at O249, which was bonded to two Si)", "note": "In HSE06 these atoms have left their sites in the clean stack, by up to 2.4 Å: in charge +3 and +2, N267 and O160. The energies and levels of such a charge include that rearrangement. A cell of twice the area moves HSE06's energy of charge +2 by -0.26 eV, so the values aren't converged to better than that.", "HSE06": 0.39, "HISS": 0.51, "TASK": 0.22, "r²SCAN": -0.36}, {"member": "1.2 Å into the amorphous SiO₂ from interface 2, the N face, (000-1), of GaN under SiO₂ (at O246, which was bonded to two Si)", "note": "In HSE06 these atoms have left their sites in the clean stack, by up to 1.9 Å: in charge +3, +2 and +1, N267 and O170. The energies and levels of such a charge include that rearrangement. A cell of twice the area moves HSE06's energy of charge +3 by -0.39 eV, +2 by -0.36 eV and +1 by -0.35 eV, so the values aren't converged to better than that.", "HSE06": -0.67, "HISS": -0.55, "TASK": -1.07}], "agreement": {"margin": 0.05, "HISS against HSE06": {"on_each_member's_sign": {"agree": 3, "disagree": 0}, "on_each_pair's_order": {"agree": 2, "disagree": 1}, "mean_difference": 0.183, "mean_absolute_difference_as_percent_of_the_mean_size": 40.1, "mean_absolute_difference_in_changes_between_members_as_percent_of_their_mean_size": 17.9}, "TASK against HSE06": {"on_each_member's_sign": {"agree": 2, "disagree": 1}, "on_each_pair's_order": {"agree": 3, "disagree": 0}, "mean_difference": -0.343, "mean_absolute_difference_as_percent_of_the_mean_size": 75.2, "mean_absolute_difference_in_changes_between_members_as_percent_of_their_mean_size": 27.4}, "r²SCAN against HSE06": {"on_each_member's_sign": {"agree": 0, "disagree": 2}, "on_each_pair's_order": {"agree": 0, "disagree": 1}, "mean_difference": -0.675, "mean_absolute_difference_as_percent_of_the_mean_size": 192.9, "mean_absolute_difference_in_changes_between_members_as_percent_of_their_mean_size": 187.5}}}, {"quantity": "the level +2/+1, in eV over the valence edge of GaN", "methods_and_checks": ["Plane-wave PAW DFT, with waves that fade out about a cutoff of 510 eV and end at 561, the one k-point (¼, ¼, ¼) and 0.01 eV of Gaussian smearing. The meta-GGA r²SCAN and the screened hybrid HSE06 each relaxed all the atoms, at a fixed lattice. Each cell is a periodic stack of 200 to 350 atoms or so, and a charge's images are corrected for in a model of layered dielectrics. Each charge has the lowest form that a search found near that site with the charge kept at the defect. Where a level lies outside the stack's gap, one of its charges is only metastable, and may lie several eV over a form that gives its carrier to the bands. A layer's band edges are calculated apart, in the same functional on a k-mesh, and lined up by the potential at its inner atoms. They are the bulk material's, and lack a thin layer's confinement, though a monolayer's are those of the lone sheet. A crystal's have r²SCAN's shift from spin–orbit coupling, which nothing else has, and a glass's lie in the tails of its bands. Against 10 measured levels of dangling bonds at Si and SiC under SiO₂, HSE06 was 0.58 eV off on average (28% of the gap). That failed our check, as it did no better between like cases than predicting no change. On Si its +1/0 levels were on average 0.31 eV too low (28%), and its 0/−1 levels 0.13 eV too high (12%). On SiC those of a C adatom over a second-layer C, which may not be the measured centre, were 2.01 eV too high (62%). On the hollow site, which was tried afterwards, its +1/0 level was 0.43 eV too low (13%), and its 0/−1 level 0.92 eV too high (28%). Against 46 measured levels of main-group defects in bulk crystals, placed in the middle of such stacks' channels, HSE06 gave a value for 43, and was 0.13 eV off on average (7% of the gap). That missed our marks, but beat predicting no change between like cases. Against 24 measured levels of transition metals placed likewise, HSE06 was 0.18 eV off on average (13% of the gap). That passed our check. Against 9 measured levels in insulators, which are less surely assigned, HSE06 gave a value for 7, and was 0.54 eV off on average (8% of the insulator's calculated gap), mostly too low. That missed our marks, but beat predicting no change between like cases. Against 36 measured valence offsets at insulators, HSE06 was 0.73 eV off on average (36% of their size), mostly too low. That missed our marks, but beat predicting no change between like cases. HSE06's isotropic hyperfine couplings were a median of 22% from 9 measured ones. That missed our marks, but beat predicting no change between like cases."], "members": [{"member": "6.0 Å into the amorphous SiO₂ from interface 2, the N face, (000-1), of GaN under SiO₂ (at O234, which was bonded to two Si)", "note": "In HSE06 these two charges are never the lowest together. In HSE06 the search found a lower electronic state for charge +3, whose energy is given without a relaxation of its own. In r²SCAN the search found a lower electronic state for charge +3, whose energy is given without a relaxation of its own. In HSE06 these atoms have left their sites in the clean stack, by up to 2.3 Å: in charge +3 and +2, O264. The energies and levels of such a charge include that rearrangement. ", "HSE06": 1.56, "HISS": 1.66, "TASK": 0.49, "r²SCAN": 0.66}, {"member": "2.6 Å into the amorphous SiO₂ from interface 2, the N face, (000-1), of GaN under SiO₂ (at O249, which was bonded to two Si)", "note": "In HSE06 these atoms have left their sites in the clean stack, by up to 2.4 Å: in charge +3 and +2, N267 and O160. The energies and levels of such a charge include that rearrangement. A cell of twice the area moves HSE06's energy of charge +2 by -0.26 eV, so the values aren't converged to better than that.", "HSE06": 0.72, "HISS": 1.07, "TASK": 0.1, "r²SCAN": 0.05}, {"member": "2.0 Å into the amorphous SiO₂ from interface 2, the N face, (000-1), of GaN under SiO₂ (at O160, which was bonded to one Ga and one Si)", "HSE06": 0.72, "HISS": 1.03, "TASK": 0.19, "r²SCAN": 0.16}, {"member": "1.2 Å into the amorphous SiO₂ from interface 2, the N face, (000-1), of GaN under SiO₂ (at O246, which was bonded to two Si)", "note": "In HSE06 these atoms have left their sites in the clean stack, by up to 1.9 Å: in charge +3, +2 and +1, N267 and O170. The energies and levels of such a charge include that rearrangement. A cell of twice the area moves HSE06's energy of charge +3 by -0.39 eV, +2 by -0.36 eV and +1 by -0.35 eV, so the values aren't converged to better than that.", "HSE06": 0.47, "HISS": 0.72, "TASK": 0.03, "r²SCAN": 0.01}], "agreement": {"margin": 0.05, "HISS against HSE06": {"on_each_member's_sign": {"agree": 4, "disagree": 0}, "on_each_pair's_order": {"agree": 5, "disagree": 0, "too_close_to_tell": 1}, "mean_difference": 0.253, "mean_absolute_difference_as_percent_of_the_mean_size": 29.1, "mean_absolute_difference_in_changes_between_members_as_percent_of_their_mean_size": 24.8}, "TASK against HSE06": {"on_each_member's_sign": {"agree": 3, "disagree": 0, "too_close_to_tell": 1}, "on_each_pair's_order": {"agree": 5, "disagree": 0, "too_close_to_tell": 1}, "mean_difference": -0.665, "mean_absolute_difference_as_percent_of_the_mean_size": 76.7, "mean_absolute_difference_in_changes_between_members_as_percent_of_their_mean_size": 60.6}, "r²SCAN against HSE06": {"on_each_member's_sign": {"agree": 2, "disagree": 0, "too_close_to_tell": 2}, "on_each_pair's_order": {"agree": 4, "disagree": 0, "too_close_to_tell": 2}, "mean_difference": -0.647, "mean_absolute_difference_as_percent_of_the_mean_size": 74.6, "mean_absolute_difference_in_changes_between_members_as_percent_of_their_mean_size": 43.7}}}, {"quantity": "the level +1/0, in eV over the valence edge of GaN", "methods_and_checks": ["Plane-wave PAW DFT, with waves that fade out about a cutoff of 510 eV and end at 561, the one k-point (¼, ¼, ¼) and 0.01 eV of Gaussian smearing. The meta-GGA r²SCAN and the screened hybrid HSE06 each relaxed all the atoms, at a fixed lattice. Each cell is a periodic stack of 200 to 350 atoms or so, and a charge's images are corrected for in a model of layered dielectrics. Each charge has the lowest form that a search found near that site with the charge kept at the defect. Where a level lies outside the stack's gap, one of its charges is only metastable, and may lie several eV over a form that gives its carrier to the bands. A layer's band edges are calculated apart, in the same functional on a k-mesh, and lined up by the potential at its inner atoms. They are the bulk material's, and lack a thin layer's confinement, though a monolayer's are those of the lone sheet. A crystal's have r²SCAN's shift from spin–orbit coupling, which nothing else has, and a glass's lie in the tails of its bands. Against 10 measured levels of dangling bonds at Si and SiC under SiO₂, HSE06 was 0.58 eV off on average (28% of the gap). That failed our check, as it did no better between like cases than predicting no change. On Si its +1/0 levels were on average 0.31 eV too low (28%), and its 0/−1 levels 0.13 eV too high (12%). On SiC those of a C adatom over a second-layer C, which may not be the measured centre, were 2.01 eV too high (62%). On the hollow site, which was tried afterwards, its +1/0 level was 0.43 eV too low (13%), and its 0/−1 level 0.92 eV too high (28%). Against 46 measured levels of main-group defects in bulk crystals, placed in the middle of such stacks' channels, HSE06 gave a value for 43, and was 0.13 eV off on average (7% of the gap). That missed our marks, but beat predicting no change between like cases. Against 24 measured levels of transition metals placed likewise, HSE06 was 0.18 eV off on average (13% of the gap). That passed our check. Against 9 measured levels in insulators, which are less surely assigned, HSE06 gave a value for 7, and was 0.54 eV off on average (8% of the insulator's calculated gap), mostly too low. That missed our marks, but beat predicting no change between like cases. Against 36 measured valence offsets at insulators, HSE06 was 0.73 eV off on average (36% of their size), mostly too low. That missed our marks, but beat predicting no change between like cases. HSE06's isotropic hyperfine couplings were a median of 22% from 9 measured ones. That missed our marks, but beat predicting no change between like cases."], "members": [{"member": "6.0 Å into the amorphous SiO₂ from interface 2, the N face, (000-1), of GaN under SiO₂ (at O234, which was bonded to two Si)", "note": "In HSE06 these two charges are never the lowest together. In HSE06 the search found a lower electronic state for charge +3, whose energy is given without a relaxation of its own. In r²SCAN the search found a lower electronic state for charge +3, whose energy is given without a relaxation of its own. In HSE06 these atoms have left their sites in the clean stack, by up to 2.3 Å: in charge +3 and +2, O264. The energies and levels of such a charge include that rearrangement. ", "HSE06": 0.4, "HISS": 0.78, "TASK": 0.13, "r²SCAN": -0.14}, {"member": "2.6 Å into the amorphous SiO₂ from interface 2, the N face, (000-1), of GaN under SiO₂ (at O249, which was bonded to two Si)", "note": "In HSE06 these atoms have left their sites in the clean stack, by up to 2.4 Å: in charge +3 and +2, N267 and O160. The energies and levels of such a charge include that rearrangement. A cell of twice the area moves HSE06's energy of charge +2 by -0.26 eV, so the values aren't converged to better than that.", "HSE06": 1.27, "HISS": 1.43, "TASK": 0.36, "r²SCAN": 0.52}, {"member": "2.0 Å into the amorphous SiO₂ from interface 2, the N face, (000-1), of GaN under SiO₂ (at O160, which was bonded to one Ga and one Si)", "HSE06": 1.51, "HISS": 1.65, "TASK": 0.69, "r²SCAN": 0.73}, {"member": "1.2 Å into the amorphous SiO₂ from interface 2, the N face, (000-1), of GaN under SiO₂ (at O246, which was bonded to two Si)", "note": "In HSE06 these two charges are never the lowest together. In HSE06 these atoms have left their sites in the clean stack, by up to 1.9 Å: in charge +3, +2 and +1, N267 and O170. The energies and levels of such a charge include that rearrangement. A cell of twice the area moves HSE06's energy of charge +3 by -0.39 eV, +2 by -0.36 eV and +1 by -0.35 eV, so the values aren't converged to better than that.", "HSE06": 2.66, "HISS": 2.88, "TASK": 1.82, "r²SCAN": 1.77}], "agreement": {"margin": 0.05, "HISS against HSE06": {"on_each_member's_sign": {"agree": 4, "disagree": 0}, "on_each_pair's_order": {"agree": 6, "disagree": 0}, "mean_difference": 0.225, "mean_absolute_difference_as_percent_of_the_mean_size": 15.4, "mean_absolute_difference_in_changes_between_members_as_percent_of_their_mean_size": 11.1}, "TASK against HSE06": {"on_each_member's_sign": {"agree": 4, "disagree": 0}, "on_each_pair's_order": {"agree": 6, "disagree": 0}, "mean_difference": -0.71, "mean_absolute_difference_as_percent_of_the_mean_size": 48.6, "mean_absolute_difference_in_changes_between_members_as_percent_of_their_mean_size": 27.6}, "r²SCAN against HSE06": {"on_each_member's_sign": {"agree": 3, "disagree": 1}, "on_each_pair's_order": {"agree": 6, "disagree": 0}, "mean_difference": -0.74, "mean_absolute_difference_as_percent_of_the_mean_size": 50.7, "mean_absolute_difference_in_changes_between_members_as_percent_of_their_mean_size": 15.4}}}, {"quantity": "the level 0/−1, in eV over the valence edge of GaN", "methods_and_checks": ["Plane-wave PAW DFT, with waves that fade out about a cutoff of 510 eV and end at 561, the one k-point (¼, ¼, ¼) and 0.01 eV of Gaussian smearing. The meta-GGA r²SCAN and the screened hybrid HSE06 each relaxed all the atoms, at a fixed lattice. Each cell is a periodic stack of 200 to 350 atoms or so, and a charge's images are corrected for in a model of layered dielectrics. Each charge has the lowest form that a search found near that site with the charge kept at the defect. Where a level lies outside the stack's gap, one of its charges is only metastable, and may lie several eV over a form that gives its carrier to the bands. A layer's band edges are calculated apart, in the same functional on a k-mesh, and lined up by the potential at its inner atoms. They are the bulk material's, and lack a thin layer's confinement, though a monolayer's are those of the lone sheet. A crystal's have r²SCAN's shift from spin–orbit coupling, which nothing else has, and a glass's lie in the tails of its bands. Against 10 measured levels of dangling bonds at Si and SiC under SiO₂, HSE06 was 0.58 eV off on average (28% of the gap). That failed our check, as it did no better between like cases than predicting no change. On Si its +1/0 levels were on average 0.31 eV too low (28%), and its 0/−1 levels 0.13 eV too high (12%). On SiC those of a C adatom over a second-layer C, which may not be the measured centre, were 2.01 eV too high (62%). On the hollow site, which was tried afterwards, its +1/0 level was 0.43 eV too low (13%), and its 0/−1 level 0.92 eV too high (28%). Against 46 measured levels of main-group defects in bulk crystals, placed in the middle of such stacks' channels, HSE06 gave a value for 43, and was 0.13 eV off on average (7% of the gap). That missed our marks, but beat predicting no change between like cases. Against 24 measured levels of transition metals placed likewise, HSE06 was 0.18 eV off on average (13% of the gap). That passed our check. Against 9 measured levels in insulators, which are less surely assigned, HSE06 gave a value for 7, and was 0.54 eV off on average (8% of the insulator's calculated gap), mostly too low. That missed our marks, but beat predicting no change between like cases. Against 36 measured valence offsets at insulators, HSE06 was 0.73 eV off on average (36% of their size), mostly too low. That missed our marks, but beat predicting no change between like cases. HSE06's isotropic hyperfine couplings were a median of 22% from 9 measured ones. That missed our marks, but beat predicting no change between like cases."], "members": [{"member": "6.0 Å into the amorphous SiO₂ from interface 2, the N face, (000-1), of GaN under SiO₂ (at O234, which was bonded to two Si)", "note": "In HSE06 the search found a lower electronic state for charge +3, whose energy is given without a relaxation of its own. In r²SCAN the search found a lower electronic state for charge +3, whose energy is given without a relaxation of its own. In HSE06 these atoms have left their sites in the clean stack, by up to 2.3 Å: in charge +3 and +2, O264. The energies and levels of such a charge include that rearrangement. ", "HSE06": 2.88, "HISS": 3.4, "TASK": 2.42, "r²SCAN": 2.31}, {"member": "2.6 Å into the amorphous SiO₂ from interface 2, the N face, (000-1), of GaN under SiO₂ (at O249, which was bonded to two Si)", "note": "In HSE06 these atoms have left their sites in the clean stack, by up to 2.4 Å: in charge +3 and +2, N267 and O160. The energies and levels of such a charge include that rearrangement. A cell of twice the area moves HSE06's energy of charge +2 by -0.26 eV, so the values aren't converged to better than that.", "HSE06": 2.14, "HISS": 2.64, "TASK": 1.41, "r²SCAN": 1.6}, {"member": "2.0 Å into the amorphous SiO₂ from interface 2, the N face, (000-1), of GaN under SiO₂ (at O160, which was bonded to one Ga and one Si)", "HSE06": 1.97, "HISS": 2.28, "TASK": 1.62, "r²SCAN": 1.51}, {"member": "1.2 Å into the amorphous SiO₂ from interface 2, the N face, (000-1), of GaN under SiO₂ (at O246, which was bonded to two Si)", "note": "In HSE06 these two charges are never the lowest together. In HSE06 these atoms have left their sites in the clean stack, by up to 1.9 Å: in charge +3, +2 and +1, N267 and O170. The energies and levels of such a charge include that rearrangement. A cell of twice the area moves HSE06's energy of charge +3 by -0.39 eV, +2 by -0.36 eV and +1 by -0.35 eV, so the values aren't converged to better than that.", "HSE06": 1.72, "HISS": 2.11, "TASK": 1.24, "r²SCAN": 1.23}], "agreement": {"margin": 0.05, "HISS against HSE06": {"on_each_member's_sign": {"agree": 4, "disagree": 0}, "on_each_pair's_order": {"agree": 6, "disagree": 0}, "mean_difference": 0.43, "mean_absolute_difference_as_percent_of_the_mean_size": 19.7, "mean_absolute_difference_in_changes_between_members_as_percent_of_their_mean_size": 20.3}, "TASK against HSE06": {"on_each_member's_sign": {"agree": 4, "disagree": 0}, "on_each_pair's_order": {"agree": 5, "disagree": 1}, "mean_difference": -0.505, "mean_absolute_difference_as_percent_of_the_mean_size": 23.2, "mean_absolute_difference_in_changes_between_members_as_percent_of_their_mean_size": 31.8}, "r²SCAN against HSE06": {"on_each_member's_sign": {"agree": 4, "disagree": 0}, "on_each_pair's_order": {"agree": 6, "disagree": 0}, "mean_difference": -0.515, "mean_absolute_difference_as_percent_of_the_mean_size": 23.7, "mean_absolute_difference_in_changes_between_members_as_percent_of_their_mean_size": 10.4}}}, {"quantity": "the formation energy of charge +3, in eV, with atoms exchanged with their elements and the Fermi level at the valence edge of GaN", "methods_and_checks": ["Plane-wave PAW DFT, with waves that fade out about a cutoff of 510 eV and end at 561, the one k-point (¼, ¼, ¼) and 0.01 eV of Gaussian smearing. The meta-GGA r²SCAN and the screened hybrid HSE06 each relaxed all the atoms, at a fixed lattice. Each cell is a periodic stack of 200 to 350 atoms or so, and a charge's images are corrected for in a model of layered dielectrics. Each charge has the lowest form that a search found near that site with the charge kept at the defect. Where a level lies outside the stack's gap, one of its charges is only metastable, and may lie several eV over a form that gives its carrier to the bands. A layer's band edges are calculated apart, in the same functional on a k-mesh, and lined up by the potential at its inner atoms. They are the bulk material's, and lack a thin layer's confinement, though a monolayer's are those of the lone sheet. A crystal's have r²SCAN's shift from spin–orbit coupling, which nothing else has, and a glass's lie in the tails of its bands. Against 10 measured levels of dangling bonds at Si and SiC under SiO₂, HSE06 was 0.58 eV off on average (28% of the gap). That failed our check, as it did no better between like cases than predicting no change. On Si its +1/0 levels were on average 0.31 eV too low (28%), and its 0/−1 levels 0.13 eV too high (12%). On SiC those of a C adatom over a second-layer C, which may not be the measured centre, were 2.01 eV too high (62%). On the hollow site, which was tried afterwards, its +1/0 level was 0.43 eV too low (13%), and its 0/−1 level 0.92 eV too high (28%). Against 46 measured levels of main-group defects in bulk crystals, placed in the middle of such stacks' channels, HSE06 gave a value for 43, and was 0.13 eV off on average (7% of the gap). That missed our marks, but beat predicting no change between like cases. Against 24 measured levels of transition metals placed likewise, HSE06 was 0.18 eV off on average (13% of the gap). That passed our check. Against 9 measured levels in insulators, which are less surely assigned, HSE06 gave a value for 7, and was 0.54 eV off on average (8% of the insulator's calculated gap), mostly too low. That missed our marks, but beat predicting no change between like cases. Against 36 measured valence offsets at insulators, HSE06 was 0.73 eV off on average (36% of their size), mostly too low. That missed our marks, but beat predicting no change between like cases. HSE06's isotropic hyperfine couplings were a median of 22% from 9 measured ones. That missed our marks, but beat predicting no change between like cases."], "members": [{"member": "6.0 Å into the amorphous SiO₂ from interface 2, the N face, (000-1), of GaN under SiO₂ (at O234, which was bonded to two Si)", "note": "In HSE06 the search found a lower electronic state for charge +3, whose energy is given without a relaxation of its own. In r²SCAN the search found a lower electronic state for charge +3, whose energy is given without a relaxation of its own. In HSE06 these atoms have left their sites in the clean stack, by up to 2.3 Å: in charge +3 and +2, O264. The energies and levels of such a charge include that rearrangement. ", "HSE06": 2.91, "HISS": 2.24, "r²SCAN": 4.87}, {"member": "2.6 Å into the amorphous SiO₂ from interface 2, the N face, (000-1), of GaN under SiO₂ (at O249, which was bonded to two Si)", "note": "In HSE06 these atoms have left their sites in the clean stack, by up to 2.4 Å: in charge +3 and +2, N267 and O160. The energies and levels of such a charge include that rearrangement. A cell of twice the area moves HSE06's energy of charge +2 by -0.26 eV, so the values aren't converged to better than that.", "HSE06": 2.65, "HISS": 2.12, "r²SCAN": 4.73}, {"member": "1.2 Å into the amorphous SiO₂ from interface 2, the N face, (000-1), of GaN under SiO₂ (at O246, which was bonded to two Si)", "note": "In HSE06 these atoms have left their sites in the clean stack, by up to 1.9 Å: in charge +3, +2 and +1, N267 and O170. The energies and levels of such a charge include that rearrangement. A cell of twice the area moves HSE06's energy of charge +3 by -0.39 eV, +2 by -0.36 eV and +1 by -0.35 eV, so the values aren't converged to better than that.", "HSE06": 1.72, "HISS": 1.11}], "agreement": {"margin": 0.05, "all methods": {"on_each_member's_sign": {"agree": 3, "disagree": 0}, "on_each_pair's_order": {"agree": 3, "disagree": 0}}, "HISS against HSE06": {"on_each_member's_sign": {"agree": 3, "disagree": 0}, "on_each_pair's_order": {"agree": 3, "disagree": 0}, "mean_difference": -0.603, "mean_absolute_difference_as_percent_of_the_mean_size": 24.9, "mean_absolute_difference_in_changes_between_members_as_percent_of_their_mean_size": 11.8}, "r²SCAN against HSE06": {"on_each_member's_sign": {"agree": 2, "disagree": 0}, "on_each_pair's_order": {"agree": 1, "disagree": 0}, "mean_difference": 2.02, "mean_absolute_difference_as_percent_of_the_mean_size": 72.7, "mean_absolute_difference_in_changes_between_members_as_percent_of_their_mean_size": 46.2}}}, {"quantity": "the formation energy of charge +2, in eV, with atoms exchanged with their elements and the Fermi level at the valence edge of GaN", "methods_and_checks": ["Plane-wave PAW DFT, with waves that fade out about a cutoff of 510 eV and end at 561, the one k-point (¼, ¼, ¼) and 0.01 eV of Gaussian smearing. The meta-GGA r²SCAN and the screened hybrid HSE06 each relaxed all the atoms, at a fixed lattice. Each cell is a periodic stack of 200 to 350 atoms or so, and a charge's images are corrected for in a model of layered dielectrics. Each charge has the lowest form that a search found near that site with the charge kept at the defect. Where a level lies outside the stack's gap, one of its charges is only metastable, and may lie several eV over a form that gives its carrier to the bands. A layer's band edges are calculated apart, in the same functional on a k-mesh, and lined up by the potential at its inner atoms. They are the bulk material's, and lack a thin layer's confinement, though a monolayer's are those of the lone sheet. A crystal's have r²SCAN's shift from spin–orbit coupling, which nothing else has, and a glass's lie in the tails of its bands. Against 10 measured levels of dangling bonds at Si and SiC under SiO₂, HSE06 was 0.58 eV off on average (28% of the gap). That failed our check, as it did no better between like cases than predicting no change. On Si its +1/0 levels were on average 0.31 eV too low (28%), and its 0/−1 levels 0.13 eV too high (12%). On SiC those of a C adatom over a second-layer C, which may not be the measured centre, were 2.01 eV too high (62%). On the hollow site, which was tried afterwards, its +1/0 level was 0.43 eV too low (13%), and its 0/−1 level 0.92 eV too high (28%). Against 46 measured levels of main-group defects in bulk crystals, placed in the middle of such stacks' channels, HSE06 gave a value for 43, and was 0.13 eV off on average (7% of the gap). That missed our marks, but beat predicting no change between like cases. Against 24 measured levels of transition metals placed likewise, HSE06 was 0.18 eV off on average (13% of the gap). That passed our check. Against 9 measured levels in insulators, which are less surely assigned, HSE06 gave a value for 7, and was 0.54 eV off on average (8% of the insulator's calculated gap), mostly too low. That missed our marks, but beat predicting no change between like cases. Against 36 measured valence offsets at insulators, HSE06 was 0.73 eV off on average (36% of their size), mostly too low. That missed our marks, but beat predicting no change between like cases. HSE06's isotropic hyperfine couplings were a median of 22% from 9 measured ones. That missed our marks, but beat predicting no change between like cases."], "members": [{"member": "6.0 Å into the amorphous SiO₂ from interface 2, the N face, (000-1), of GaN under SiO₂ (at O234, which was bonded to two Si)", "note": "In HSE06 the search found a lower electronic state for charge +3, whose energy is given without a relaxation of its own. In r²SCAN the search found a lower electronic state for charge +3, whose energy is given without a relaxation of its own. In HSE06 these atoms have left their sites in the clean stack, by up to 2.3 Å: in charge +3 and +2, O264. The energies and levels of such a charge include that rearrangement. ", "HSE06": 3.22, "HISS": 2.87, "r²SCAN": 4.58}, {"member": "2.6 Å into the amorphous SiO₂ from interface 2, the N face, (000-1), of GaN under SiO₂ (at O249, which was bonded to two Si)", "note": "In HSE06 these atoms have left their sites in the clean stack, by up to 2.4 Å: in charge +3 and +2, N267 and O160. The energies and levels of such a charge include that rearrangement. A cell of twice the area moves HSE06's energy of charge +2 by -0.26 eV, so the values aren't converged to better than that.", "HSE06": 3.04, "HISS": 2.63, "r²SCAN": 4.37}, {"member": "2.0 Å into the amorphous SiO₂ from interface 2, the N face, (000-1), of GaN under SiO₂ (at O160, which was bonded to one Ga and one Si)", "HSE06": 2.82, "HISS": 2.53, "r²SCAN": 4.07}, {"member": "1.2 Å into the amorphous SiO₂ from interface 2, the N face, (000-1), of GaN under SiO₂ (at O246, which was bonded to two Si)", "note": "In HSE06 these atoms have left their sites in the clean stack, by up to 1.9 Å: in charge +3, +2 and +1, N267 and O170. The energies and levels of such a charge include that rearrangement. A cell of twice the area moves HSE06's energy of charge +3 by -0.39 eV, +2 by -0.36 eV and +1 by -0.35 eV, so the values aren't converged to better than that.", "HSE06": 1.05, "HISS": 0.56, "r²SCAN": 2.33}], "agreement": {"margin": 0.05, "all methods": {"on_each_member's_sign": {"agree": 4, "disagree": 0}, "on_each_pair's_order": {"agree": 6, "disagree": 0}}, "HISS against HSE06": {"on_each_member's_sign": {"agree": 4, "disagree": 0}, "on_each_pair's_order": {"agree": 6, "disagree": 0}, "mean_difference": -0.385, "mean_absolute_difference_as_percent_of_the_mean_size": 15.2, "mean_absolute_difference_in_changes_between_members_as_percent_of_their_mean_size": 9.8}, "r²SCAN against HSE06": {"on_each_member's_sign": {"agree": 4, "disagree": 0}, "on_each_pair's_order": {"agree": 6, "disagree": 0}, "mean_difference": 1.31, "mean_absolute_difference_as_percent_of_the_mean_size": 51.5, "mean_absolute_difference_in_changes_between_members_as_percent_of_their_mean_size": 5.6}}}, {"quantity": "the formation energy of charge +1, in eV, with atoms exchanged with their elements and the Fermi level at the valence edge of GaN", "methods_and_checks": ["Plane-wave PAW DFT, with waves that fade out about a cutoff of 510 eV and end at 561, the one k-point (¼, ¼, ¼) and 0.01 eV of Gaussian smearing. The meta-GGA r²SCAN and the screened hybrid HSE06 each relaxed all the atoms, at a fixed lattice. Each cell is a periodic stack of 200 to 350 atoms or so, and a charge's images are corrected for in a model of layered dielectrics. Each charge has the lowest form that a search found near that site with the charge kept at the defect. Where a level lies outside the stack's gap, one of its charges is only metastable, and may lie several eV over a form that gives its carrier to the bands. A layer's band edges are calculated apart, in the same functional on a k-mesh, and lined up by the potential at its inner atoms. They are the bulk material's, and lack a thin layer's confinement, though a monolayer's are those of the lone sheet. A crystal's have r²SCAN's shift from spin–orbit coupling, which nothing else has, and a glass's lie in the tails of its bands. Against 10 measured levels of dangling bonds at Si and SiC under SiO₂, HSE06 was 0.58 eV off on average (28% of the gap). That failed our check, as it did no better between like cases than predicting no change. On Si its +1/0 levels were on average 0.31 eV too low (28%), and its 0/−1 levels 0.13 eV too high (12%). On SiC those of a C adatom over a second-layer C, which may not be the measured centre, were 2.01 eV too high (62%). On the hollow site, which was tried afterwards, its +1/0 level was 0.43 eV too low (13%), and its 0/−1 level 0.92 eV too high (28%). Against 46 measured levels of main-group defects in bulk crystals, placed in the middle of such stacks' channels, HSE06 gave a value for 43, and was 0.13 eV off on average (7% of the gap). That missed our marks, but beat predicting no change between like cases. Against 24 measured levels of transition metals placed likewise, HSE06 was 0.18 eV off on average (13% of the gap). That passed our check. Against 9 measured levels in insulators, which are less surely assigned, HSE06 gave a value for 7, and was 0.54 eV off on average (8% of the insulator's calculated gap), mostly too low. That missed our marks, but beat predicting no change between like cases. Against 36 measured valence offsets at insulators, HSE06 was 0.73 eV off on average (36% of their size), mostly too low. That missed our marks, but beat predicting no change between like cases. HSE06's isotropic hyperfine couplings were a median of 22% from 9 measured ones. That missed our marks, but beat predicting no change between like cases."], "members": [{"member": "6.0 Å into the amorphous SiO₂ from interface 2, the N face, (000-1), of GaN under SiO₂ (at O234, which was bonded to two Si)", "note": "In HSE06 the search found a lower electronic state for charge +3, whose energy is given without a relaxation of its own. In r²SCAN the search found a lower electronic state for charge +3, whose energy is given without a relaxation of its own. In HSE06 these atoms have left their sites in the clean stack, by up to 2.3 Å: in charge +3 and +2, O264. The energies and levels of such a charge include that rearrangement. ", "HSE06": 4.78, "HISS": 4.53, "r²SCAN": 5.24}, {"member": "2.6 Å into the amorphous SiO₂ from interface 2, the N face, (000-1), of GaN under SiO₂ (at O249, which was bonded to two Si)", "note": "In HSE06 these atoms have left their sites in the clean stack, by up to 2.4 Å: in charge +3 and +2, N267 and O160. The energies and levels of such a charge include that rearrangement. A cell of twice the area moves HSE06's energy of charge +2 by -0.26 eV, so the values aren't converged to better than that.", "HSE06": 3.76, "HISS": 3.7, "r²SCAN": 4.42}, {"member": "2.0 Å into the amorphous SiO₂ from interface 2, the N face, (000-1), of GaN under SiO₂ (at O160, which was bonded to one Ga and one Si)", "HSE06": 3.54, "HISS": 3.56, "r²SCAN": 4.23}, {"member": "1.2 Å into the amorphous SiO₂ from interface 2, the N face, (000-1), of GaN under SiO₂ (at O246, which was bonded to two Si)", "note": "In HSE06 these atoms have left their sites in the clean stack, by up to 1.9 Å: in charge +3, +2 and +1, N267 and O170. The energies and levels of such a charge include that rearrangement. A cell of twice the area moves HSE06's energy of charge +3 by -0.39 eV, +2 by -0.36 eV and +1 by -0.35 eV, so the values aren't converged to better than that.", "HSE06": 1.53, "HISS": 1.29, "r²SCAN": 2.34}], "agreement": {"margin": 0.05, "all methods": {"on_each_member's_sign": {"agree": 4, "disagree": 0}, "on_each_pair's_order": {"agree": 6, "disagree": 0}}, "HISS against HSE06": {"on_each_member's_sign": {"agree": 4, "disagree": 0}, "on_each_pair's_order": {"agree": 6, "disagree": 0}, "mean_difference": -0.132, "mean_absolute_difference_as_percent_of_the_mean_size": 4.2, "mean_absolute_difference_in_changes_between_members_as_percent_of_their_mean_size": 9.9}, "r²SCAN against HSE06": {"on_each_member's_sign": {"agree": 4, "disagree": 0}, "on_each_pair's_order": {"agree": 6, "disagree": 0}, "mean_difference": 0.655, "mean_absolute_difference_as_percent_of_the_mean_size": 19.3, "mean_absolute_difference_in_changes_between_members_as_percent_of_their_mean_size": 10.8}}}, {"quantity": "the formation energy of charge 0, in eV, with atoms exchanged with their elements", "methods_and_checks": ["Plane-wave PAW DFT, with waves that fade out about a cutoff of 510 eV and end at 561, the one k-point (¼, ¼, ¼) and 0.01 eV of Gaussian smearing. The meta-GGA r²SCAN and the screened hybrid HSE06 each relaxed all the atoms, at a fixed lattice. Each cell is a periodic stack of 200 to 350 atoms or so, and a charge's images are corrected for in a model of layered dielectrics. Each charge has the lowest form that a search found near that site with the charge kept at the defect. Where a level lies outside the stack's gap, one of its charges is only metastable, and may lie several eV over a form that gives its carrier to the bands. A layer's band edges are calculated apart, in the same functional on a k-mesh, and lined up by the potential at its inner atoms. They are the bulk material's, and lack a thin layer's confinement, though a monolayer's are those of the lone sheet. A crystal's have r²SCAN's shift from spin–orbit coupling, which nothing else has, and a glass's lie in the tails of its bands. Against 10 measured levels of dangling bonds at Si and SiC under SiO₂, HSE06 was 0.58 eV off on average (28% of the gap). That failed our check, as it did no better between like cases than predicting no change. On Si its +1/0 levels were on average 0.31 eV too low (28%), and its 0/−1 levels 0.13 eV too high (12%). On SiC those of a C adatom over a second-layer C, which may not be the measured centre, were 2.01 eV too high (62%). On the hollow site, which was tried afterwards, its +1/0 level was 0.43 eV too low (13%), and its 0/−1 level 0.92 eV too high (28%). Against 46 measured levels of main-group defects in bulk crystals, placed in the middle of such stacks' channels, HSE06 gave a value for 43, and was 0.13 eV off on average (7% of the gap). That missed our marks, but beat predicting no change between like cases. Against 24 measured levels of transition metals placed likewise, HSE06 was 0.18 eV off on average (13% of the gap). That passed our check. Against 9 measured levels in insulators, which are less surely assigned, HSE06 gave a value for 7, and was 0.54 eV off on average (8% of the insulator's calculated gap), mostly too low. That missed our marks, but beat predicting no change between like cases. Against 36 measured valence offsets at insulators, HSE06 was 0.73 eV off on average (36% of their size), mostly too low. That missed our marks, but beat predicting no change between like cases. HSE06's isotropic hyperfine couplings were a median of 22% from 9 measured ones. That missed our marks, but beat predicting no change between like cases."], "members": [{"member": "6.0 Å into the amorphous SiO₂ from interface 2, the N face, (000-1), of GaN under SiO₂ (at O234, which was bonded to two Si)", "note": "In HSE06 the search found a lower electronic state for charge +3, whose energy is given without a relaxation of its own. In r²SCAN the search found a lower electronic state for charge +3, whose energy is given without a relaxation of its own. In HSE06 these atoms have left their sites in the clean stack, by up to 2.3 Å: in charge +3 and +2, O264. The energies and levels of such a charge include that rearrangement. ", "HSE06": 5.18, "HISS": 5.31, "r²SCAN": 5.1}, {"member": "2.6 Å into the amorphous SiO₂ from interface 2, the N face, (000-1), of GaN under SiO₂ (at O249, which was bonded to two Si)", "note": "In HSE06 these atoms have left their sites in the clean stack, by up to 2.4 Å: in charge +3 and +2, N267 and O160. The energies and levels of such a charge include that rearrangement. A cell of twice the area moves HSE06's energy of charge +2 by -0.26 eV, so the values aren't converged to better than that.", "HSE06": 5.03, "HISS": 5.14, "r²SCAN": 4.94}, {"member": "2.0 Å into the amorphous SiO₂ from interface 2, the N face, (000-1), of GaN under SiO₂ (at O160, which was bonded to one Ga and one Si)", "HSE06": 5.06, "HISS": 5.21, "r²SCAN": 4.96}, {"member": "1.2 Å into the amorphous SiO₂ from interface 2, the N face, (000-1), of GaN under SiO₂ (at O246, which was bonded to two Si)", "note": "In HSE06 these atoms have left their sites in the clean stack, by up to 1.9 Å: in charge +3, +2 and +1, N267 and O170. The energies and levels of such a charge include that rearrangement. A cell of twice the area moves HSE06's energy of charge +3 by -0.39 eV, +2 by -0.36 eV and +1 by -0.35 eV, so the values aren't converged to better than that.", "HSE06": 4.19, "HISS": 4.17, "r²SCAN": 4.12}], "agreement": {"margin": 0.05, "all methods": {"on_each_member's_sign": {"agree": 4, "disagree": 0}, "on_each_pair's_order": {"agree": 5, "disagree": 0, "too_close_to_tell": 1}}, "HISS against HSE06": {"on_each_member's_sign": {"agree": 4, "disagree": 0}, "on_each_pair's_order": {"agree": 5, "disagree": 0, "too_close_to_tell": 1}, "mean_difference": 0.0925, "mean_absolute_difference_as_percent_of_the_mean_size": 2.1, "mean_absolute_difference_in_changes_between_members_as_percent_of_their_mean_size": 17.7}, "r²SCAN against HSE06": {"on_each_member's_sign": {"agree": 4, "disagree": 0}, "on_each_pair's_order": {"agree": 5, "disagree": 0, "too_close_to_tell": 1}, "mean_difference": -0.085, "mean_absolute_difference_as_percent_of_the_mean_size": 1.7, "mean_absolute_difference_in_changes_between_members_as_percent_of_their_mean_size": 3.3}}}, {"quantity": "the formation energy of charge −1, in eV, with atoms exchanged with their elements and the Fermi level at the valence edge of GaN", "methods_and_checks": ["Plane-wave PAW DFT, with waves that fade out about a cutoff of 510 eV and end at 561, the one k-point (¼, ¼, ¼) and 0.01 eV of Gaussian smearing. The meta-GGA r²SCAN and the screened hybrid HSE06 each relaxed all the atoms, at a fixed lattice. Each cell is a periodic stack of 200 to 350 atoms or so, and a charge's images are corrected for in a model of layered dielectrics. Each charge has the lowest form that a search found near that site with the charge kept at the defect. Where a level lies outside the stack's gap, one of its charges is only metastable, and may lie several eV over a form that gives its carrier to the bands. A layer's band edges are calculated apart, in the same functional on a k-mesh, and lined up by the potential at its inner atoms. They are the bulk material's, and lack a thin layer's confinement, though a monolayer's are those of the lone sheet. A crystal's have r²SCAN's shift from spin–orbit coupling, which nothing else has, and a glass's lie in the tails of its bands. Against 10 measured levels of dangling bonds at Si and SiC under SiO₂, HSE06 was 0.58 eV off on average (28% of the gap). That failed our check, as it did no better between like cases than predicting no change. On Si its +1/0 levels were on average 0.31 eV too low (28%), and its 0/−1 levels 0.13 eV too high (12%). On SiC those of a C adatom over a second-layer C, which may not be the measured centre, were 2.01 eV too high (62%). On the hollow site, which was tried afterwards, its +1/0 level was 0.43 eV too low (13%), and its 0/−1 level 0.92 eV too high (28%). Against 46 measured levels of main-group defects in bulk crystals, placed in the middle of such stacks' channels, HSE06 gave a value for 43, and was 0.13 eV off on average (7% of the gap). That missed our marks, but beat predicting no change between like cases. Against 24 measured levels of transition metals placed likewise, HSE06 was 0.18 eV off on average (13% of the gap). That passed our check. Against 9 measured levels in insulators, which are less surely assigned, HSE06 gave a value for 7, and was 0.54 eV off on average (8% of the insulator's calculated gap), mostly too low. That missed our marks, but beat predicting no change between like cases. Against 36 measured valence offsets at insulators, HSE06 was 0.73 eV off on average (36% of their size), mostly too low. That missed our marks, but beat predicting no change between like cases. HSE06's isotropic hyperfine couplings were a median of 22% from 9 measured ones. That missed our marks, but beat predicting no change between like cases."], "members": [{"member": "6.0 Å into the amorphous SiO₂ from interface 2, the N face, (000-1), of GaN under SiO₂ (at O234, which was bonded to two Si)", "note": "In HSE06 the search found a lower electronic state for charge +3, whose energy is given without a relaxation of its own. In r²SCAN the search found a lower electronic state for charge +3, whose energy is given without a relaxation of its own. In HSE06 these atoms have left their sites in the clean stack, by up to 2.3 Å: in charge +3 and +2, O264. The energies and levels of such a charge include that rearrangement. ", "HSE06": 8.06, "HISS": 8.71, "r²SCAN": 7.41}, {"member": "2.6 Å into the amorphous SiO₂ from interface 2, the N face, (000-1), of GaN under SiO₂ (at O249, which was bonded to two Si)", "note": "In HSE06 these atoms have left their sites in the clean stack, by up to 2.4 Å: in charge +3 and +2, N267 and O160. The energies and levels of such a charge include that rearrangement. A cell of twice the area moves HSE06's energy of charge +2 by -0.26 eV, so the values aren't converged to better than that.", "HSE06": 7.17, "HISS": 7.78, "r²SCAN": 6.54}, {"member": "2.0 Å into the amorphous SiO₂ from interface 2, the N face, (000-1), of GaN under SiO₂ (at O160, which was bonded to one Ga and one Si)", "HSE06": 7.02, "HISS": 7.49, "r²SCAN": 6.47}, {"member": "1.2 Å into the amorphous SiO₂ from interface 2, the N face, (000-1), of GaN under SiO₂ (at O246, which was bonded to two Si)", "note": "In HSE06 these atoms have left their sites in the clean stack, by up to 1.9 Å: in charge +3, +2 and +1, N267 and O170. The energies and levels of such a charge include that rearrangement. A cell of twice the area moves HSE06's energy of charge +3 by -0.39 eV, +2 by -0.36 eV and +1 by -0.35 eV, so the values aren't converged to better than that.", "HSE06": 5.9, "HISS": 6.28, "r²SCAN": 5.35}], "agreement": {"margin": 0.05, "all methods": {"on_each_member's_sign": {"agree": 4, "disagree": 0}, "on_each_pair's_order": {"agree": 6, "disagree": 0}}, "HISS against HSE06": {"on_each_member's_sign": {"agree": 4, "disagree": 0}, "on_each_pair's_order": {"agree": 6, "disagree": 0}, "mean_difference": 0.528, "mean_absolute_difference_as_percent_of_the_mean_size": 7.5, "mean_absolute_difference_in_changes_between_members_as_percent_of_their_mean_size": 14.3}, "r²SCAN against HSE06": {"on_each_member's_sign": {"agree": 4, "disagree": 0}, "on_each_pair's_order": {"agree": 6, "disagree": 0}, "mean_difference": -0.595, "mean_absolute_difference_as_percent_of_the_mean_size": 8.5, "mean_absolute_difference_in_changes_between_members_as_percent_of_their_mean_size": 5.7}}}]}